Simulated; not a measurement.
{"formula": "Li3CuO3", "space_group": "P4_2/mnm", "property": "orbital make-up of the electronic states", "method": {"name": "r²SCAN, with Löwdin's projections of the states", "program": "our DFT code", "known_error": "In our tests on 61 crystals, our DFT code and VASP agreed within 0.05 eV on a centre and 1 point on a share nine times in ten, but another choice of orbitals often changes a share by 10 to 60% of itself, and typically moves a centre by 0.1 eV, or by 0.3 for an early metal's d and 0.7 for a metal's p."}, "notes": ["Our DFT code projects the states on free atoms' orbitals, made orthogonal by Löwdin's method, and our own script averages over energy, so counts and shares are approximate.", "A shell's centre is the mean energy of the middle 80% of its filled states, over all its element's atoms, and its marks are the means around their 10% and 90% points. Its count includes its share of the bonds, so a formally empty shell has one too.", "What a shell has below the lowest energy that is counted, as in the 2s bands of N, O and F, is left out, so its count can be short.", "Energies are from the valence-band top, and states are counted down to −12 eV. A shell may have gaps between its marks, so its centre is a mean and needn't be a level. Weight in a distant band can pull a mark far out, and the centre too.", "The shares of the highest filled and the lowest empty state are means over any states that are degenerate with them. Those within 0.3 eV can differ, since a flatter band nearby can outweigh that state.", "The rest of the states lies in shells that aren't named, such as most elements' outer s, or in no orbital, as between the atoms. Most metals' empty p shells aren't projected on, so their neighbours' counts and shares take in part of that weight.", "The remaining notes are on the crystal's structure and ground state.", "In our tests on oxides and fluorides of Cu or Ag that is beyond divalent, the gap in r²SCAN was typically 45 to 65% narrower than HSE06's, which may itself be too wide."], "structure": {"cell": {"a": 8.658, "c": 3.563}, "sites": [["Li", "4f", 0.167, 0.167, 0], ["Li", "8i", 0.1404, 0.603, 0], ["Cu", "4f", 0.3867, 0.3867, 0], ["O", "4g", 0.3985, 0.6015, 0], ["O", "8i", 0.1776, 0.3877, 0]], "relaxed_in": "r²SCAN", "starting_structure": "a calculated one from the Materials Project"}, "values": {"filled_shells": {"Cu 3d": {"electrons_per_atom": 9.0, "centre_eV": -2.67, "lower_mark_eV": -4.7, "upper_mark_eV": -0.5}, "O 2p": {"electrons_per_atom": 5.2, "centre_eV": -1.86, "lower_mark_eV": -4.4, "upper_mark_eV": -0.2}}, "shares_within_0.3_eV_of_the_valence_band_top_percent": {"O 2p": 76, "Cu 3d": 21, "the rest": 3}, "shares_within_0.3_eV_of_the_conduction_band_bottom_percent": {"O 2p": 55, "Cu 3d": 38, "the rest": 7}, "shares_of_the_highest_filled_state_percent": {"O 2p": 72, "Cu 3d": 26, "the rest": 2}, "shares_of_the_lowest_empty_state_percent": {"O 2p": 51, "Cu 3d": 41, "the rest": 8}}, "ground_state": {"method": "r²SCAN", "program": "our DFT code", "energy_above_hull_meV_per_atom": 0, "magnetic_order": "none"}, "run_times": {"this_property": ["Our DFT code, r²SCAN single point with density of states (28 atoms, 63 k-points, 784-point k-mesh for the density of states): 22 s on 16 vCPUs (AMD EPYC)."]}}